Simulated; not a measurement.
{"formula": "TlZn2PuCl8", "space_group": "R-3", "property": "magnetic ground state among collinear orders", "method": {"name": "r²SCAN+U (U = 1 eV on Pu)", "program": "dft", "known_error": "Our tests don't give its error for the magnetic order of a compound of Np or Pu, and it can choose the wrong order, or give one to a crystal that really has none."}, "notes": ["The moments are spins alone, and a site's is that within a sphere whose radius is about 0.4 of its atom's shortest bond.", "The values with spin–orbit coupling rest on a further run, with no atom moved and the spins started along c. All the others leave it out. A small change in an actinide's spin doesn't show that the coupling matters little.", "The moments on plutonium are the spins alone, without the orbital moment, which opposes the spin and is usually as large or larger. The real moments on plutonium, and their order, may be quite different, or they may vanish. With five 5f electrons plutonium's real moment is about 1 μB at most, and with six it is zero, so a larger spin here doesn't mean a larger real moment.", "With spin–orbit coupling a gap in r²SCAN+U is usually too narrow, so it needn't be nearer the real one than the gap without."], "caution": "Some of these results are doubtful; see the notes after them.", "values": {"magnetic_order": "ferromagnetic", "kind_of_order_is_decided_in_this_method": false, "net_moment_μB_per_formula_unit": 5.0, "magnetisation_T": 0.18, "site_moments_μB": {"Pu": 4.73}, "with_spin_orbit": {"sizes_of_spin_moments_μB": {"Pu": 4.57}, "net_spin_moment_μB_per_formula_unit": 4.86}, "without_it_on_the_same_k_points": {"sizes_of_spin_moments_μB": {"Pu": 4.73}, "net_spin_moment_μB_per_formula_unit": 5.0}, "list_of_orders": [{"order": "parallel spins", "energy_meV_per_magnetic_atom": 0}, {"order": "spins opposed in none of the Pu–Pu pairs at 6.38 Å and all at 10.07 Å", "energy_meV_per_magnetic_atom": 0.1}, {"order": "spins opposed in 2/3 of the Pu–Pu pairs at 6.38 Å and none at 10.07 Å", "energy_meV_per_magnetic_atom": 0.1}, {"order": "spins opposed in 2/3 of the Pu–Pu pairs at 6.38 Å and all at 10.07 Å", "energy_meV_per_magnetic_atom": 0.2}]}, "structure": {"cell": {"a": 6.384, "c": 28.17}, "sites": [["Tl", "3a", 0, 0, 0], ["Zn", "6c", 0, 0, 0.2554], ["Pu", "3b", 0, 0, 0.5], ["Cl", "6c", 0, 0, 0.3329], ["Cl", "18f", 0.0074, 0.3251, 0.8915]], "relaxed_in": "r²SCAN+U (U = 1 eV on Pu)", "starting_structure": "a calculated one from the Alexandria database"}, "ground_state": {"method": "r²SCAN+U", "program": "dft", "energy_above_hull_meV_per_atom": 50}, "notes_on_the_results": {"notes": ["By their coarse meshes of k-points, the list's energies can be several meV off.", "The lowest orders that were compared lie within 1 meV per magnetic atom of each other, so in this method the crystal would order only below about 10 K, if at all, unless other pairs of spins couple more strongly.", "The magnetic order is undecided, since the lowest states are too close to rank with confidence. One of them has opposed spins and no net moment, and the values are for another.", "This is the lowest state found from eight collinear starts. The list's distances and energies, per Pu, are from rougher runs with fewer k-points, on the structure relaxed from parallel spins. With the full k-points, and relaxed only where that promised a gain, the best other state lies within 0.1 meV per Pu of it.", "An order of the f orbitals strains the crystal by up to 0.4% and shifts atoms by up to 0.01 Å, which is averaged out in the structure that is given. Before that averaging, Pu has 6 Cl (4 at 2.74 and 2 at 2.76 Å).", "The electrons with a U may settle in several states, and this is the lowest that a search found in this cell. The orbitals with a U have less symmetry than the starting structure, and the atoms were free to follow."]}}